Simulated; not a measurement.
{"formula": "Co2IrPd", "space_group": "P4/mmm", "property": "orbital make-up of the electronic states", "method": {"name": "r²SCAN, with Löwdin's projections of the states", "program": "our DFT code", "known_error": "In our tests on 61 crystals, our DFT code and VASP agreed within 0.05 eV on a centre and 1 point on a share nine times in ten, but another choice of orbitals often changes a share by 10 to 60% of itself, and typically moves a centre by 0.1 eV, or by 0.3 for an early metal's d and 0.7 for a metal's p."}, "notes": ["Our DFT code projects the states on free atoms' orbitals, made orthogonal by Löwdin's method, and our own script averages over energy, so counts and shares are approximate.", "A shell's centre is the mean energy of the middle 80% of its filled states, over all its element's atoms, and its marks are the means around their 10% and 90% points. Its count includes its share of the bonds, so a formally empty shell has one too.", "Energies are from the Fermi level, and states are counted down to −12 eV. A shell may have gaps between its marks, so its centre is a mean and needn't be a level. Weight in a distant band can pull a mark far out, and the centre too.", "Densities of states are of both spins, and are converged to about 5%, except beside narrow peaks and in dips. Those at the Fermi level are averaged over about 0.1 eV, so beside a steep edge they take in its tail.", "The rest of the states lies in shells that aren't named, such as most elements' outer s, or in no orbital, as between the atoms. Most metals' empty p shells aren't projected on, so their neighbours' counts and shares take in part of that weight.", "These states are calculated without spin–orbit coupling, which would split Ir 5d.", "The remaining notes are on the crystal's structure and ground state.", "r²SCAN puts the magnetic metals Cr, Fe and Co too low in energy beside many of their compounds, so one that has been made can seem unstable, most of all where that element is among its competing phases.", "The magnetic orders were compared without spin–orbit coupling, which is strong on Ir, and can change which is lowest.", "r²SCAN can give a metal moments that are too large, or that the real one lacks, and can choose the wrong order."], "values": {"filled_shells": {"Co 3d": {"electrons_per_atom": 7.6, "centre_eV": -2.96, "lower_mark_eV": -5.2, "upper_mark_eV": -0.8}, "Ir 5d": {"electrons_per_atom": 8.1, "centre_eV": -3.4, "lower_mark_eV": -6.0, "upper_mark_eV": -0.7}, "Pd 4d": {"electrons_per_atom": 9.3, "centre_eV": -3.35, "lower_mark_eV": -5.3, "upper_mark_eV": -1.3}}, "states_at_the_fermi_level_per_eV_per_atom": 0.74, "mean_states_per_eV_per_atom_in_ranges_from_the_fermi_level": {"−1.5 to 0 eV": 1.16, "−0.3 to 0 eV": 0.75, "0 to 0.3 eV": 0.74, "0 to 1.5 eV": 0.95}, "shares_at_the_fermi_level_percent": {"Co 3d": 57, "Ir 5d": 20, "Pd 4d": 12, "the rest": 12}, "states_at_the_fermi_level_per_eV_per_atom_of_its_element": {"Co 3d": 0.84, "Ir 5d": 0.58, "Pd 4d": 0.35}}, "structure": {"cell": {"a": 2.692, "c": 7.256}, "sites": [["Co", "2g", 0, 0, 0.2447], ["Ir", "1c", 0.5, 0.5, 0], ["Pd", "1d", 0.5, 0.5, 0.5]], "relaxed_in": "r²SCAN", "starting_structure": "a calculated one from the Alexandria database"}, "ground_state": {"method": "r²SCAN", "program": "our DFT code", "energy_above_hull_meV_per_atom": 64, "magnetic_order": "ferromagnetic"}, "notes_on_the_results": {"notes": ["Within 1.5 eV of the Fermi level the density of states, per eV and atom and averaged over about 0.1 eV, is highest (1.55) at −0.95 eV. Within 1.5 eV of the Fermi level it is lowest (0.66) at the upper end of that range."]}, "run_times": {"this_property": ["Our DFT code, r²SCAN single point with density of states (4 atoms, 845 k-points, 5,184-point k-mesh for the density of states, spin-polarised): 3.7 min on 4 vCPUs (Intel Xeon)."]}}